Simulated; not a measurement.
{"formula": "RbCdPO4", "space_group": "P2_1/m", "property": "band gap", "method": {"name": "HSE06, without phonons or spin–orbit coupling, but for the values that name the coupling", "program": "dft", "known_error": "In our tests on crystals other than halides to which it gave 4 to 6 eV, HSE06 missed 14 measured band gaps by 0.4 eV on average, nearly always too narrow, and 28 edges of absorption by as much, either way."}, "notes": ["HSE06's band edges were sought on its k-mesh, at points where the ground state's bands lie at or near their edges, and where its own levels pointed to a narrower gap. So a place that symmetry doesn't fix is usually taken from those bands, and is only rough.", "Coordinates of k are in the reciprocal axes of the conventional cell."], "structure": {"cell": {"a": 5.472, "b": 5.72, "c": 7.348, "beta": 107.5}, "sites": [["Rb", "2e", 0.1961, 0.25, 0.4342], ["Cd", "2e", 0.289, 0.25, 0.9664], ["P", "2e", 0.7377, 0.25, 0.8423], ["O", "2e", 0.9025, 0.25, 0.7053], ["O", "2e", 0.9149, 0.25, 0.0489], ["O", "4f", 0.4467, 0.5348, 0.1909]], "relaxed_in": "r²SCAN", "starting_structure": "a calculated one from the Alexandria database"}, "values": {"band_gap_eV": 4.82, "gap_type": "indirect", "valence_top_at": "near k = (0, 0.25, 0.5)", "conduction_bottom_at": "Γ", "least_direct_gap_eV": 4.92, "least_direct_gap_at": "Γ", "band_gap_with_spin_orbit_eV": 4.82}, "ground_state": {"method": "r²SCAN", "program": "dft", "energy_above_hull_meV_per_atom": 0, "band_gap_eV": 3.74, "magnetic_order": "none"}, "notes_on_the_results": {"notes": ["Spin–orbit coupling doesn't change the gap in r²SCAN on this structure, and so is taken not to change HSE06's."]}, "run_times": {"this_property": ["HSE06 single point with band energies (14 atoms, 24 k-points, bands at 6 k-points): 39 s on 16 vCPUs (Intel Xeon).", "r²SCAN+SOC single point with band energies (14 atoms, 48 k-points, with a search for the band edges over many further k-points): 19 s on 16 vCPUs (Intel Xeon).", "Together these used 15 vCPU-minutes.", "Of these, the runs added for a study of the band edges with spin–orbit coupling (methods run: r²SCAN+SOC) used 5.1 vCPU-minutes.", "A calculation may also rest on runs that weren't added for it."]}}